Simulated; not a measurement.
{"formula": "(NH4)6Sb4(SO4)3F12", "space_group": "P3", "property": "relaxed structure and ground state", "method": {"name": "r²SCANh", "program": "dft", "in_general": "The crystal is relaxed with density functional theory in a plane-wave PAW code, using r²SCANh, a hybrid of r²SCAN with a tenth of exact exchange, with spin. DFT starts from a learned potential's guess (PET-MAD or PET-OMat) where that lies near the starting structure, and from the starting structure too where the guess goes far. A few collinear magnetic orders are tried wherever a moment survives, and the relaxation keeps the starting symmetry unless such an order lowers it. All this is at 0 K, for perfectly ordered crystals, without zero-point energy, spin–orbit coupling, a Hubbard U or long-range dispersion forces. Here r²SCAN relaxes each crystal first and searches its magnetic orders. r²SCANh then relaxes it again on a coarser k-mesh, and its energy is corrected to the usual mesh by the change that r²SCAN shows between the two. That leaves an error of about 2 meV per atom in an insulator, and up to 20 in a metal. Where both functionals give a crystal no moments and a gap of over 0.15 eV, and r²SCAN shows that the coarser mesh displaces its structure, that is corrected in the same way."}, "values": {"volume_Å3_per_atom": 10.25, "density_g_per_cm3": 2.95, "formation_energy_eV_per_atom": -1.324, "band_gap_eV": 5.36, "least_direct_gap_eV": 5.36, "magnetic_order": "none"}, "structure": {"cell": {"a": 16.994, "c": 7.497}, "sites": [["N", "3d", 0.029, 0.2756, 0], ["N", "3d", 0.0593, 0.4826, 0.6889], ["N", "3d", 0.1272, 0.7414, 0.4719], ["N", "3d", 0.2658, 0.2335, 0.7926], ["N", "3d", 0.3886, 0.118, 0.3577], ["N", "3d", 0.4559, 0.3948, 0.1554], ["H", "3d", 0.006, 0.5627, 0.1691], ["H", "3d", 0.0394, 0.2476, 0.1117], ["H", "3d", 0.0268, 0.7934, 0.7677], ["H", "3d", 0.0575, 0.2619, 0.8921], ["H", "3d", 0.0519, 0.4781, 0.5521], ["H", "3d", 0.0822, 0.6739, 0.4872], ["H", "3d", 0.0727, 0.5447, 0.7348], ["H", "3d", 0.0593, 0.3447, 0.018], ["H", "3d", 0.1109, 0.4713, 0.7237], ["H", "3d", 0.0911, 0.7744, 0.4516], ["H", "3d", 0.1678, 0.752, 0.3642], ["H", "3d", 0.167, 0.7662, 0.5834], ["H", "3d", 0.2592, 0.1736, 0.748], ["H", "3d", 0.2783, 0.2399, 0.9277], ["H", "3d", 0.2872, 0.0389, 0.9782], ["H", "3d", 0.3185, 0.2857, 0.7244], ["H", "3d", 0.332, 0.1164, 0.307], ["H", "3d", 0.3909, 0.061, 0.321], ["H", "3d", 0.399, 0.3324, 0.1751], ["H", "3d", 0.3869, 0.1208, 0.4935], ["H", "3d", 0.446, 0.1736, 0.3124], ["H", "3d", 0.4331, 0, 0.7429], ["H", "3d", 0.5043, 0.4064, 0.2496], ["H", "3d", 0.4816, 0.3991, 0.0302], ["Sb", "1a", 0, 0, 0.0104], ["Sb", "1b", "1/3", "2/3", 0.4688], ["Sb", "1c", "2/3", "1/3", 0.3927], ["Sb", "3d", 0.0183, 0.1522, 0.5149], ["Sb", "3d", 0.2189, 0.7197, 0.9665], ["Sb", "3d", 0.5027, 0.2003, 0.876], ["S", "3d", 0.1255, 0.5099, 0.233], ["S", "3d", 0.1959, 0.1728, 0.2447], ["S", "3d", 0.496, 0.3631, 0.6101], ["O", "3d", 0.0164, 0.8211, 0.4279], ["O", "3d", 0.0383, 0.8794, 0.1278], ["O", "3d", 0.0397, 0.4485, 0.3217], ["O", "3d", 0.1276, 0.4754, 0.0513], ["O", "3d", 0.1334, 0.6007, 0.2153], ["O", "3d", 0.2009, 0.0878, 0.2572], ["O", "3d", 0.203, 0.5172, 0.3354], ["O", "3d", 0.282, 0.2461, 0.1769], ["O", "3d", 0.4153, 0.3692, 0.5675], ["O", "3d", 0.4717, 0.2661, 0.6178], ["O", "3d", 0.5319, 0.4047, 0.7879], ["O", "3d", 0.5671, 0.41, 0.4733], ["F", "3d", 0.0567, 0.2622, 0.38], ["F", "3d", 0.0988, 0.6471, 0.8563], ["F", "3d", 0.102, 0.0309, 0.847], ["F", "3d", 0.1021, 0.2354, 0.7012], ["F", "3d", 0.1623, 0.7731, 0.1018], ["F", "3d", 0.1924, 0.4303, 0.7752], ["F", "3d", 0.2353, 0.6505, 0.6319], ["F", "3d", 0.2478, 0.0718, 0.6266], ["F", "3d", 0.3944, 0.1972, 0.9723], ["F", "3d", 0.4196, 0.0999, 0.7251], ["F", "3d", 0.4717, 0.1022, 0.0473], ["F", "3d", 0.5619, 0.2756, 0.2315]], "relaxed_in": "r²SCANh", "starting_structure": "one from the Crystallography Open Database (Waskowska and Lis, Acta Crystallographica C (39,1983-), 1988), to which we added H by geometry, and in which we moved one misplaced Sb site", "before_relaxation": {"space_group": "P3", "cell": {"a": 17.07, "c": 7.515}, "sites": [["N", "3d", 0.0291, 0.2685, 0], ["N", "3d", 0.0606, 0.4868, 0.6887], ["N", "3d", 0.131, 0.7407, 0.4645], ["N", "3d", 0.2683, 0.2304, 0.7914], ["N", "3d", 0.3896, 0.12, 0.3543], ["N", "3d", 0.4556, 0.3905, 0.1487], ["H", "3d", 0.0015, 0.5717, 0.1552], ["H", "3d", 0.0134, 0.2389, 0.1181], ["H", "3d", 0.0231, 0.7862, 0.7935], ["H", "3d", 0.0321, 0.2271, 0.9116], ["H", "3d", 0.0649, 0.4764, 0.5604], ["H", "3d", 0.0701, 0.6901, 0.4951], ["H", "3d", 0.0831, 0.5519, 0.7094], ["H", "3d", 0.0885, 0.3248, 0.0068], ["H", "3d", 0.0976, 0.4678, 0.7576], ["H", "3d", 0.1286, 0.7973, 0.4541], ["H", "3d", 0.1507, 0.7278, 0.3498], ["H", "3d", 0.1744, 0.7477, 0.559], ["H", "3d", 0.2539, 0.1733, 0.7308], ["H", "3d", 0.288, 0.2295, 0.9149], ["H", "3d", 0.3011, 0.0178, 0.9634], ["H", "3d", 0.3174, 0.2821, 0.7264], ["H", "3d", 0.3272, 0.1076, 0.3327], ["H", "3d", 0.391, 0.0629, 0.3463], ["H", "3d", 0.4074, 0.3271, 0.1287], ["H", "3d", 0.4094, 0.1465, 0.4744], ["H", "3d", 0.4307, 0.1632, 0.2639], ["H", "3d", 0.4545, 0.0033, 0.7273], ["H", "3d", 0.4872, 0.3947, 0.2617], ["H", "3d", 0.4993, 0.4105, 0.0491], ["Sb", "1a", 0, 0, 0.0077], ["Sb", "1b", "1/3", "2/3", 0.4666], ["Sb", "1c", "2/3", "1/3", 0.3711], ["Sb", "3d", 0.0239, 0.1556, 0.514], ["Sb", "3d", 0.2175, 0.7233, 0.9621], ["Sb", "3d", 0.5045, 0.199, 0.8701], ["S", "3d", 0.1272, 0.5138, 0.2346], ["S", "3d", 0.1971, 0.1687, 0.2434], ["S", "3d", 0.4978, 0.3628, 0.6027], ["O", "3d", 0.0105, 0.8224, 0.4264], ["O", "3d", 0.0339, 0.8732, 0.1232], ["O", "3d", 0.0396, 0.4502, 0.3115], ["O", "3d", 0.1317, 0.4834, 0.0532], ["O", "3d", 0.1349, 0.6034, 0.2238], ["O", "3d", 0.1972, 0.0808, 0.2483], ["O", "3d", 0.2011, 0.5183, 0.3431], ["O", "3d", 0.2824, 0.2392, 0.1832], ["O", "3d", 0.4187, 0.3699, 0.5562], ["O", "3d", 0.4739, 0.2661, 0.6073], ["O", "3d", 0.5281, 0.4014, 0.783], ["O", "3d", 0.5714, 0.4124, 0.4723], ["F", "3d", 0.063, 0.2652, 0.3803], ["F", "3d", 0.0971, 0.6531, 0.8515], ["F", "3d", 0.1016, 0.0297, 0.8492], ["F", "3d", 0.1081, 0.2343, 0.6973], ["F", "3d", 0.163, 0.7776, 0.0988], ["F", "3d", 0.189, 0.4282, 0.776], ["F", "3d", 0.2374, 0.6546, 0.6256], ["F", "3d", 0.2452, 0.0628, 0.6238], ["F", "3d", 0.4, 0.2003, 0.9679], ["F", "3d", 0.4201, 0.0981, 0.7242], ["F", "3d", 0.4756, 0.1054, 0.0465], ["F", "3d", 0.5625, 0.282, 0.2136]]}}, "notes_on_the_results": {"notes": ["Relaxed (NH₄)₆Sb₄(SO₄)₃F₁₂: space group P3, 183 atoms in the primitive cell, 10.25 Å³ per atom, 2.95 g/cm³", "Neighbours: N1, N2, N3, N4, N5 and N6 have 4 H at 1.02 to 1.03 Å. H1, H5, H8, H10, H14, H16, H18, H19, H23 and H24 have 1 N at 1.02 to 1.03 Å, and face 1 O at 1.78 to 1.99 Å (N–H···O 159 to 179°). H2 and H11 have 1 N at 1.02 Å, and face 1 F at 2.01 to 2.03 Å (N–H···F 136 to 143°). H3, H4, H7, H9, H12, H13, H20, H21 and H22 have 1 N at 1.02 to 1.03 Å, and face 1 F at 1.78 to 1.96 Å (N–H···F 149 to 178°). H6 and H17 have 1 N at 1.02 Å, and face 1 O at 2.03 to 2.06 Å (N–H···O 143 to 165°). H15 has 1 N at 1.02 Å, and faces 1 F at 2.38 Å (N–H···F 170°). Sb1, Sb2 and Sb3 have 3 F at 1.96 to 1.97 Å and 3 O at 2.59 to 2.67 Å [SbF₃ trigonal pyramid]. Sb4 and Sb5 have 4 F (3 at 1.91 to 1.99 and 1 at 2.77 to 2.84 Å) and 2 O at 2.50 to 2.60 Å. Sb6 has 3 F (1 at 1.94, 1 at 1.95 and 1 at 1.96 Å) and 2 O at 2.42 and 2.53 Å. S1, S2 and S3 have 4 O at 1.46 to 1.49 Å. O1, O2, O4, O5, O6, O7, O10, O11 and O12 have 1 S at 1.47 to 1.49 Å and 1 Sb at 2.42 to 2.67 Å (S–O–Sb 113 to 127°). O3, O8 and O9 have 1 S at 1.46 Å. F1, F5, F9 and F11 have 1 Sb at 1.91 to 1.96 Å. F2, F4, F6, F8, F10 and F12 have 1 H at 1.78 to 1.96 Å on another atom and 1 Sb at 1.94 to 1.99 Å. F3 and F7 have 2 Sb (1 at 1.97 and 1 at 2.77 to 2.84 Å) (138 to 139° apart).", "The strongest bonds, judged by their lengths, form separate Sb₄S₃O₁₂F₁₂, Sb₃S₃O₁₂F₉, NH₄ and SbF₃ groups, and the shortest contact between those is H–F at 1.78 Å. Between atoms other than H it is Sb–O at 2.67 Å.", "DFT ends in this structure from the starting structure.", "Formation energy: −1.324 eV per atom, from N₂ molecules, H₂ molecules, rhombohedral Sb (space group R-3m), orthorhombic S₈ (space group Fddd), O₂ molecules and F₂ molecules.", "Magnetism: no moments.", "r²SCAN had relaxed the crystal to 10.29 Å³ per atom.", "Band gap (r²SCANh): 5.36 eV, direct, at Γ. On this structure r²SCAN's gap is 4.59 eV, and direct."]}, "run_times": {"this_calculation": ["The learned potential PET-MAD, first guess at the structure, which DFT may not use (183 atoms): 2.9 min on 4 vCPUs (Intel Xeon).", "r²SCAN single point, 4 runs (183 atoms): from 23 s (2 k-points) to 3.4 min (9 k-points, spin-polarised) on 16 vCPUs, summing to 6.7 min.", "r²SCAN relaxation, 5 runs (183 atoms): from 80 s (24 k-points, 2 steps) to 3.2 min (9 k-points, 11 steps) on 16 vCPUs, summing to 9.8 min.", "r²SCANh relaxation (183 atoms, 2 k-points, 8 steps): 3.9 min on 32 vCPUs (Intel Xeon).", "r²SCAN single point with band energies, 2 runs (183 atoms, 9 k-points): 1.9 min (bands at 19 k-points) and 2.3 min (bands at 26 k-points) on 16 vCPUs (AMD EPYC).", "r²SCANh single point with band energies (183 atoms, 3 k-points, bands at 2 k-points): 8.7 min on 32 vCPUs (Intel Xeon).", "Together these used 12 vCPU-hours."]}}